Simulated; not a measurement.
{"formula": "BaCO3", "space_group": "Pmmn", "property": "dielectric response", "method": {"name": "r²SCAN perturbation theory, at 0 K", "program": "dft", "known_error": "In our tests against measurements, in r²SCAN, electronic permittivities of main-group and closed-shell compounds were typically 4% too high (65 crystals), and static ones under 20 were 4% off (85, mostly measured at room temperature)."}, "notes": ["The indices and the reflectance, at normal incidence, hold well below the gap and above the vibrations, and the polarisability is by Clausius and Mossotti's relation. A single permittivity is a mean over directions, and the single index and the reflectance follow from the mean electronic permittivity. The principal indices are listed lowest first, and the birefringence is their spread.", "Tensors have x along a and y in the plane of a and b, and a Born tensor is that of the atom at its site's listed position, with a row for each direction of the field. An element's sites are numbered in the structure's order.", "The listed frequencies are harmonic, at Γ and transverse, with each degenerate set given once. Stability away from Γ wasn't calculated.", "The remaining notes are on the crystal's structure and ground state.", "The gap in r²SCAN is typically 20 to 30% too narrow, by our tests."], "structure": {"origin_choice": 2, "cell": {"a": 5.188, "b": 5.539, "c": 4.627}, "sites": [["Ba", "2a", 0.25, 0.25, 0.1226], ["C", "2b", 0.25, 0.75, 0.4952], ["O", "2b", 0.25, 0.75, 0.216], ["O", "4e", 0.25, 0.5486, 0.6342]], "relaxed_in": "r²SCAN", "starting_structure": "a calculated one from the Materials Cloud three-dimensional crystals database, as copied in the data set Massive Atomic Diversity"}, "values": {"static_permittivity": 12.4, "electronic_permittivity": 3.06, "ionic_permittivity": 9.33, "refractive_index": 1.75, "principal_refractive_indices": [1.647, 1.785, 1.814], "birefringence": 0.168, "reflectance_below_the_gap": 0.074, "electronic_polarisability_Å3_per_formula_unit": 6.47, "static_permittivity_tensor": [[15.8, 0, 0], [0, 10.7, 0], [0, 0, 10.7]], "electronic_permittivity_tensor": [[2.71, 0, 0], [0, 3.29, 0], [0, 0, 3.19]], "born_charges_e": [{"site": "Ba", "mean": 2.82, "tensor": [[2.61, 0, 0], [0, 2.99, 0], [0, 0, 2.87]]}, {"site": "C", "mean": 2.13, "tensor": [[0.23, 0, 0], [0, 3.17, 0], [0, 0, 3.0]]}, {"site": "O1", "mean": -1.67, "tensor": [[-0.9, 0, 0], [0, -1.64, 0], [0, 0, -2.47]]}, {"site": "O2", "mean": -1.65, "tensor": [[-0.97, 0, 0], [0, -2.26, 0.59], [0, 0.55, -1.7]]}], "infrared_active_frequencies_cm-1": [98, 151, 154, 180, 220, 696, 702, 868, 1074, 1384, 1428], "permittivity_that_each_adds": [4.34, 2.02, 2.34, 0.0, 0.23, 0.01, 0.01, 0.02, 0.0, 0.19, 0.16], "other_optical_frequencies_cm-1": [82, 83, 90, 92, 152, 159, 160, 230, 242, 259, 695, 698, 869, 1075, 1391, 1449], "highest_polar_longitudinal_frequency_cm-1": 1536}, "measured": ["Measured on BaCO3 (Pnma): highest zone-centre phonon 1520 cm⁻¹ (unpolarised Raman).", "Measured on BaCO3 (Pnma): refractive index 1.6 (pigment).", "Measured on BaCO3 (aragonite type, Pnma): refractive index 1.62 (average over the principal directions).", "Measured on BaCO3 (witherite, Pnma): size of the birefringence 0.148 (at 589 nm, gamma minus alpha).", "Measured on BaCO3 (witherite, Pnma): size of the birefringence 0.148 (single crystal, at 589 nm).", "Measured on BaCO3 (phase not stated): static permittivity 8.53 (291 K, at 0.2 MHz).", "Measured on BaCO3 (witherite, Pnma): static permittivity 8.53 (at 1 MHz)."], "ground_state": {"method": "r²SCAN", "program": "dft", "energy_above_hull_meV_per_atom": 47, "magnetic_order": "none"}, "notes_on_the_results": {"notes": ["Of the 9.33 that the ions add to the mean permittivity, 4.34 comes from the vibration at 98 cm⁻¹ (kinetic energy 58% O, 30% Ba and 12% C), 2.34 from that at 154 cm⁻¹ (57% O, 30% Ba and 12% C) and 2.02 from that at 151 cm⁻¹ (61% O, 27% Ba and 12% C). The polar vibrations' mean frequency, weighted by what each adds and taken over inverse squares, is 120 cm⁻¹.", "The lowest optical vibration's kinetic energy is 97% Ba, and the highest one's 74% C and 26% O.", "The structure's symmetry forbids piezoelectricity.", "The remaining notes are on the crystal's structure and ground state.", "The crystal lies 47 meV per atom above another structure of this formula, a measured one (COD 9013804) in space group Pnma."]}, "run_times": {"this_property": ["r²SCAN DFPT Γ-point phonons, permittivity and Born charges with their ground state (10 atoms, 72 k-points, further k-points of its own for the field's response): 20 s on 16 vCPUs (AMD EPYC)."]}}